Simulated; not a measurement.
{"formula": "Ti2PSe2", "space_group": "R-3m", "property": "one free layer's structure and bands, and the energy to peel it off the crystal", "method": {"name": "r²SCAN+rVV10", "program": "dft", "known_error": "In our tests its exfoliation energies lay within the wide scatter of measurements for three crystals and 35% under the one measurement for a fourth, and of gapless layers only graphene has been compared, whose work function it put 0.3 eV too low."}, "notes": ["The layer's values leave out spin–orbit coupling.", "The shortest contact between the crystal's layers is Se–Se.", "The layer was relaxed with about 14 Å of vacuum between its images, keeping its symmetry, and wasn't tested for distortions or unstable vibrations. Its cell is converged to about 0.3% by its stress, with any steps made between relaxations in fixed cells.", "The space group and the ground state are the bulk crystal's, as are the sizes of the errors in the later notes, though their warnings about the method hold for the layer too."], "structure": {"free_layer": {"layer_group_in_its_standard_setting": "p-3m1", "cell": {"a": 3.515, "b": 3.515, "gamma": 120.0}, "columns": ["element", "x", "y", "height_Å"], "atoms": [["Ti", 0.6667, 0.3333, -1.419], ["Ti", 0.3333, 0.6667, 1.419], ["P", 0.0, 0.0, 0.0], ["Se", 0.3333, 0.6667, -2.973], ["Se", 0.6667, 0.3333, 2.973]], "relaxed_in": "r²SCAN+rVV10"}, "bulk_crystal": {"cell": {"a": 3.515, "c": 26.852}, "sites": [["Ti", "6c", 0, 0, 0.3861], ["P", "3a", 0, 0, 0], ["Se", "6c", 0, 0, 0.2228]], "relaxed_in": "r²SCAN+rVV10", "starting_structure": "a calculated one, made by putting other elements into a structure from the Materials Project or the Crystallography Open Database and relaxing it with the learned potential PET-OMat"}}, "values": {"exfoliation_energy_meV_per_Å2": 24.5, "exfoliation_energy_meV_per_atom": 53, "layer_band_gap_eV": 0.0, "layer_states_at_fermi_level_per_eV_per_atom": 0.38, "layer_work_function_eV": 5.47, "layer_magnetic_order": "none", "layer_thickness_between_outermost_nuclei_Å": 5.95, "layer_strain_when_freed_percent": 0.0, "layer_spacing_in_the_crystal_Å": 8.95, "shortest_contact_between_layers_Å": 3.63}, "ground_state": {"method": "r²SCAN+rVV10", "program": "dft", "energy_above_hull_meV_per_atom": 14, "magnetic_order": "none"}, "run_times": {"this_property": ["r²SCAN+rVV10 single point, 8 runs (5 atoms): from 9 s (256 k-points, cell with vacuum) to 43 s (2,048 k-points) on 4 vCPUs (AMD EPYC), summing to 3.0 min.", "r²SCAN+rVV10 single point (5 atoms, 2,048 k-points): 25 s on 16 vCPUs (AMD EPYC).", "r²SCAN+rVV10 relaxation in a fixed cell, 2 runs (5 atoms, 256 k-points, cell with vacuum): 7 s (3 steps) and 7 s (4 steps) on 16 vCPUs (AMD EPYC).", "r²SCAN+rVV10 single point with band energies (5 atoms, 256 k-points, bands at 168 k-points, cell with vacuum): 8 s on 16 vCPUs (AMD EPYC).", "Together these used 24 vCPU-minutes."]}}